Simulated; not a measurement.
{"material": "A free film of polar orthorhombic (Pca2₁) HfO2 with (110) faces, 8 layers of cations thick, at its crystal's own lattice, with 3 × (HF taken up) on each face of the cell", "series": ["A free film of polar orthorhombic (Pca2₁) HfO2 with (110) faces, 8 layers of cations thick, at its crystal's own lattice, with both faces ended alike. What changes is the ending.", "A free film of HfO2 with faces that come from the fluorite cube's {110}, 8 layers of cations thick, at its crystal's own lattice, with 3 × (HF taken up) on each face of the cell. What changes is the phase and its face.", "A free film of polar orthorhombic (Pca2₁) HfO2 with (110) faces, 8 layers of cations thick, at its crystal's own lattice, with n × (HF taken up) on each face of the cell. What changes is the number n.", "A free film of a compound in the phase polar orthorhombic (Pca2₁) with (110) faces, 8 layers of cations thick, at its crystal's own lattice, with 3 × (HF taken up) on each face of the cell. What changes is the compound."], "method": "Plane-wave PAW DFT in VASP 6.6.1, with static nuclei and a 600 eV cutoff, on a neutral periodic film of Hf16O32F6H6 with 14 Å of vacuum and a dipole correction. It was cut from the crystal's r²SCAN+rVV10 structure (indexed on a cell of 5.225, 5.015 and 5.038 Å at 90.0°, 90.0° and 90.0°), with a face of 5.038 × 7.242 Å at 90.0°. Energies are on a 2×1 k-mesh that is shifted off Γ. Levels are on a 2×2 one with Γ, which can miss a band's edge, and so are HSE06's energies, as differences from r²SCAN+rVV10's. One-shot HSE06 is HSE06's energy and levels on r²SCAN+rVV10's orbitals, without self-consistency. There is no vibrational energy, substrate or electrode. The learned potential PET-MAD, with an electrostatic term of ours, relaxed 1182 arrangements of a face on 3 cuts of the crystal, with the inside held, and then 78 whole films. With its steps, r²SCAN+rVV10 relaxed 3 structures, and this is the lowest that keeps the phase. The others ended +0.05 and +0.09 eV from it. No larger cell was searched, and no other phase unless the film fell into it. Every atom was free, with no symmetry. The other functionals' values are single points on that structure and on its crystal's. By our own marks, a film keeps its phase if at most a twentieth of its middle layers' bonds break, as few are new, and as vectors they lie within 0.35 Å of the crystal's on average. A bond that moves by over 1.2 Å counts as broken.", "known_errors": ["We have no measured energy for this sort of ending.", "The crystals' ionisation energies in HSE06, one-shot or self-consistent, against 9 from photoemission on oxides and GaN: 7% off on average (our mark is 10%), and 3 are too large in size; the changes between them are 71% off (mark 50%), and 24 of 27 go the right way. This missed our marks.", "A search with twice the effort, from another seed, found a lower form, by over 0.02 J/m², in 3 of 34 films with an ending or moved ions that keep their phase. The largest gain was 0.09 J/m², or 8% of their mean surface energy.", "The records give the forms so found, but a film with no such start may have missed as much.", "With hydrogen on the faces, the levels depend on which of several nearly tied arrangements is lowest. In 33 of our first 94 watered films with several forms, those within 0.1 eV of each other differed by over 0.5 eV in the vacuum's step, and by up to 1.9 eV, or 30% of an ionisation energy.", "In PBEsol, Quantum ESPRESSO's energies for each area differ from VASP's by 1.1% on average, in 82 of our bare films.", "On average over the 348 of our bare HfO2 films that had both, one-shot HSE06 differs from self-consistent HSE06 by 0.3% in the energy for each area, +0.05 eV (+0.6%) in the ionisation energy and +0.13 eV (+2.5%) in the gap.", "Another code, our DFT code, with its own PAW files, puts the polar, antipolar and tetragonal crystals' r²SCAN+rVV10 energies over the monoclinic's within 2.1 meV per cation of VASP's, and within 3.5%."], "thickness_at_the_crystal's_density_nm": 1.45, "r²SCAN+rVV10_phase": "Of the 78 bonds that its middle has as cut, it has broken 0, and it has made 0 new. As vectors they lie 0.05 Å from the crystal's. The coordination there is 6.8. So it keeps its phase.", "energies": {"about": "The film's energy over that of its crystal and the gases, for the area of its two faces, so it's their mean. The cell takes up 6 HF, as free molecules at 0 K.", "surface_energy_J_per_m2": {"r²SCAN+rVV10": -0.96, "r²SCAN": -1.069, "PBEsol": -0.984, "LDA": -1.208, "one-shot HSE06": -0.957}, "the_compound's_usual_phase": "monoclinic (P2₁/c)", "the_film's_energy_over_that_phase's_crystal_and_the_gases_meV_per_cation": {"r²SCAN+rVV10": -228.5, "r²SCAN": -242.6, "PBEsol": -220.1, "LDA": -295.2, "one-shot HSE06": -200.5}, "its_own_crystal's_part_of_that_meV_per_cation": {"r²SCAN+rVV10": 44.8, "r²SCAN": 61.7, "PBEsol": 60.0, "LDA": 48.6, "one-shot HSE06": 71.9}, "coverage": "8.22 × (HF taken up) per nm²", "energy_of_the_change_from_the_bare_film_eV": {"for": "each (HF taken up)", "r²SCAN+rVV10": -2.303, "r²SCAN": -2.195, "PBEsol": -2.024, "LDA": -2.339, "one-shot HSE06": -1.996, "methods_agree_on_the_sign": "yes"}}, "r²SCAN+rVV10_stress": {"about": "The film's stress beyond its crystal's, as the mean of its two faces. It's positive where a face would shrink, and x is along the cell's first axis.", "surface_stress_N_per_m": {"xx": -0.31, "yy": -0.4, "xy": -0.01}}, "r²SCAN+rVV10_polarisation": {"cations'_mean_shift_against_the_anions_along_x_y_and_the_normal_A": {"in_the_crystal": [-0.287, 0.0, 0.0], "in_the_film's_middle": [-0.275, 0.0, 0.0]}, "about_that_shift": "The film's is the crystal's, plus the mean change in each middle cation's offset from the centre of the 8 anions that are its nearest in the unstrained crystal.", "that_shift_in_the_middle_along_the_crystal's_as_percent_of_it": 96}, "levels_eV": {"the_top's_vacuum_over_the_bottom's": {"r²SCAN+rVV10": 0.0, "r²SCAN": 0.0, "PBEsol": 0.0, "LDA": 0.01}, "about_the_edges": "Against the vacuum beside each face. The film's own edges are its last filled and first empty levels, wherever in the film they lie. The crystal's edges are those of the bulk, placed by the mean potential at the middle layers' cations, so they leave out surface states and confinement.", "the_film's_own_edges": {"r²SCAN+rVV10": {"top": {"ionisation_energy": 7.91, "electron_affinity": 2.85}, "bottom": {"ionisation_energy": 7.91, "electron_affinity": 2.85}, "gap": 5.06}, "one-shot HSE06": {"top": {"ionisation_energy": 8.67, "electron_affinity": 2.35}, "bottom": {"ionisation_energy": 8.67, "electron_affinity": 2.35}, "gap": 6.32}}, "the_crystal's_edges": {"r²SCAN+rVV10": {"top": {"ionisation_energy": 7.9, "electron_affinity": 2.89}, "bottom": {"ionisation_energy": 7.9, "electron_affinity": 2.89}, "gap": 5.01}, "one-shot HSE06": {"top": {"ionisation_energy": 8.65, "electron_affinity": 2.38}, "bottom": {"ionisation_energy": 8.65, "electron_affinity": 2.38}, "gap": 6.27}}, "change_in_the_crystal's_ionisation_energy_from_the_bare_film_as_the_faces'_mean": {"r²SCAN+rVV10": 1.66, "one-shot HSE06": 1.66, "methods_agree_on_the_sign": "yes"}}, "r²SCAN+rVV10_structure": {"about": "Coordinations are Hoppe's effective ones, with their weighted bond lengths. An anion's charge is Bader's, with its hydrogens'. A face's anions are those down to 1.2 Å under its outer layer of cations.", "space_group_within_0.05_A": "P2_1", "its_cut_leaves_two_like_faces": true, "the_crystal": {"coordination": 6.8, "bond_A": 2.131, "bader_charge_e": 2.66, "anions": ["4 O on 3 cations at 2.10 Å, -1.32 e", "4 O on 4 cations at 2.17 Å, -1.34 e"]}, "layers_of_cations_from_the_top": {"coordination": [6.6, 6.6, 6.8, 6.8, 6.8, 6.8, 6.6, 6.6], "bond_A": [2.1, 2.117, 2.13, 2.128, 2.128, 2.13, 2.117, 2.1], "bader_charge_e": [2.71, 2.67, 2.66, 2.66, 2.66, 2.66, 2.67, 2.71]}, "spacings_between_them_A": [1.613, 2.016, 1.602, 2.026, 1.602, 2.016, 1.613], "their_changes_from_the_crystal's_percent": [2.7, -1.5, 2.0, -1.1, 2.0, -1.5, 2.7], "each_face's_anions_and_any_foreign_ones_inside": {"top": ["2 F on 1 cation at 1.97 Å, -0.73 e", "1 F on 2 cations at 2.15 Å, -0.77 e", "3 O on 3 cations at 2.08 Å, -1.31 e", "1 OH on 3 cations at 2.26 Å, -0.67 e", "1 OH2 on 1 cation at 2.22 Å, +0.06 e"], "bottom": ["2 F on 1 cation at 1.97 Å, -0.73 e", "1 F on 2 cations at 2.15 Å, -0.77 e", "3 O on 3 cations at 2.09 Å, -1.31 e", "1 OH on 3 cations at 2.26 Å, -0.66 e", "1 OH2 on 1 cation at 2.22 Å, +0.06 e"]}, "cell_A": [[5.038, 0.0, 0.0], [0.0, 7.242, 0.0], [0.0, 0.0, 30.6]], "fractional_positions": {"H": "0.5436 0.9659 0.7705; 0.2937 0.8427 0.7590; 0.3739 0.5096 0.7417; 0.8741 0.7365 0.2582; 0.7932 0.4038 0.2409; 0.0427 0.2802 0.2295", "F": "0.6632 0.2103 0.7612; 0.9909 0.8206 0.7571; 0.1268 0.1459 0.7122; 0.6264 0.1004 0.2877; 0.4905 0.4257 0.2427; 0.1608 0.0356 0.2388", "O": "0.4909 0.8424 0.7611; 0.4876 0.5188 0.7164; 0.9754 0.5090 0.7031; 0.6253 0.0103 0.6842; 0.1105 0.8091 0.6707; 0.5018 0.3070 0.6458; 0.6008 0.6834 0.6436; 0.0049 0.2735 0.6409; 0.5004 0.0057 0.5952; 0.1009 0.6062 0.5944; 0.0010 0.9833 0.5907; 0.6055 0.4867 0.5669; 0.1078 0.2809 0.5514; 0.4968 0.7809 0.5273; 0.6090 0.1586 0.5242; 0.9964 0.7623 0.5228; 0.4965 0.4838 0.4771; 0.1090 0.0876 0.4757; 0.9968 0.4652 0.4725; 0.6079 0.9653 0.4485; 0.1053 0.7595 0.4330; 0.5010 0.2629 0.4092; 0.6008 0.6400 0.4055; 0.0003 0.2404 0.4047; 0.5050 0.9727 0.3591; 0.1007 0.5627 0.3564; 0.0018 0.9391 0.3541; 0.6106 0.4370 0.3291; 0.1254 0.2358 0.3157; 0.4754 0.7372 0.2968; 0.9875 0.7272 0.2836; 0.9904 0.4038 0.2389", "Hf": "0.7571 0.7580 0.7070; 0.7527 0.2760 0.7010; 0.2425 0.5347 0.6535; 0.2621 0.0466 0.6491; 0.7521 0.2394 0.5872; 0.7455 0.7546 0.5836; 0.2470 0.0120 0.5350; 0.2470 0.5289 0.5311; 0.7471 0.7172 0.4689; 0.7468 0.2341 0.4648; 0.2455 0.4916 0.4163; 0.2521 0.0067 0.4127; 0.7621 0.1994 0.3508; 0.7423 0.7115 0.3464; 0.2526 0.9701 0.2989; 0.2570 0.4880 0.2929"}}, "run_times": ["a crystal's r²SCAN+rVV10 relaxation in VASP, with steps from PET-MAD (12 atoms): 430 s on 8 vCPUs (AMD EPYC).", "a search of the faces with the learned potential PET-MAD, 8 runs (48 to 60 atoms): 126 to 507 s each on 16 vCPUs (AMD EPYC, Intel Xeon).", "a film's r²SCAN+rVV10 relaxation in VASP, with steps from PET-MAD, 4 runs (48 to 60 atoms): 416 to 849 s each on 16 vCPUs (AMD EPYC, Intel Xeon).", "relaxations with the learned potential PET-MAD, 7 runs (48 to 60 atoms): 20 to 71 s each on 8 vCPUs (AMD EPYC, Intel Xeon).", "a film's single points in VASP, in r²SCAN+rVV10, r²SCAN, PBEsol and the LDA, with Bader's charges by critic2, 2 runs (48 to 60 atoms): 598 to 872 s each on 16 vCPUs (AMD EPYC).", "a film's one-shot HSE06 single point in VASP, after one in r²SCAN+rVV10, 2 runs (48 to 60 atoms): 619 to 1,435 s each on 16 vCPUs (AMD EPYC).", "a crystal's single points in VASP, in r²SCAN+rVV10, r²SCAN, PBEsol and the LDA, with Bader's charges by critic2, 2 runs (12 atoms): 138 to 257 s each on 8 vCPUs (AMD EPYC, Intel Xeon).", "a crystal's one-shot HSE06 single point in VASP, after one in r²SCAN+rVV10, 3 runs (12 atoms): 124 to 135 s each on 8 vCPUs (AMD EPYC, Intel Xeon).", "a crystal's r²SCAN+rVV10 relaxation in VASP, with steps from PET-MAD (12 atoms): 473 s on 16 vCPUs (AMD EPYC).", "a crystal's single points in VASP, in r²SCAN+rVV10, r²SCAN, PBEsol and the LDA, with Bader's charges by critic2 (12 atoms): 176 s on 16 vCPUs (AMD EPYC).", "a film's HSE06 single point in VASP, after one in r²SCAN+rVV10 (48 atoms): 3,309 s on 32 vCPUs (Intel Xeon).", "a crystal's HSE06 single point in VASP, after one in r²SCAN+rVV10 (12 atoms): 1,012 s on 32 vCPUs (AMD EPYC).", "a molecule's r²SCAN+rVV10 relaxation in VASP, and its single points in the other functionals (2 atoms): 496 s on 16 vCPUs (AMD EPYC)."]}